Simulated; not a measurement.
{"formula": "TlPr(SeO4)2", "space_group": "R-3", "property": "refractive index and optical absorption", "method": {"name": "r²SCAN by independent particles, moved to HSE06's gap, without excitons, local fields, phonons or spin–orbit coupling", "program": "our DFT code", "known_error": "We have no test with 4f electrons held in the core, and in our tests on 54 other crystals with direct gaps over 1.2 eV, it missed the refractive index measured below the gap by 3% on average."}, "notes": ["If p, d or f levels of Tl form a band edge, spin–orbit coupling mixes them, which can shrink the spread between polarisations. The 4f electrons of Pr are held in the core, so every transition from or to them is missing, and the real crystal can absorb light below these onsets.", "Coordinates of k are in the reciprocal axes of the conventional cell.", "The remaining notes are on the crystal's structure and ground state.", "Pr is calculated as trivalent, with its 4f electrons held in the core, so their moment and levels are left out. Its PAW file is pslibrary's, regenerated with an added f projector that was set by agreement with VASP.", "Pr's filled 4f level can really lie above the anions' bands, and narrow the gap greatly.", "The gap in r²SCAN is usually too narrow, unless a real 4f level lies inside it.", "The ground state's values with spin–orbit coupling are our DFT code's without it, plus the changes that VASP finds in r²SCAN, since our DFT code can't add it with our PAW files that hold 4f electrons in the core."], "values": {"refractive_index_at_long_wavelengths": 1.79, "electronic_permittivity": 3.21, "refractive_index_at_589_nm": 1.82, "refractive_index_at_589_nm_by_polarisation": {"across c": 1.81, "along c": 1.83}, "birefringence_at_long_wavelengths": 0.015, "birefringence_at_589_nm": 0.015, "abbe_number": 41, "onset_of_direct_absorption_at_1_per_μm_eV": 5.74, "onset_above_band_gap_eV": 0.0, "onset_of_direct_absorption_at_10_per_μm_eV": 5.9, "direct_absorption_at_589_nm_per_μm": 0, "efficiency_of_an_ideal_solar_cell_0.5_μm_thick_by_direct_absorption_percent": 0.0}, "structure": {"cell": {"a": 5.425, "c": 23.721}, "sites": [["Tl", "3a", 0, 0, 0], ["Pr", "3b", 0, 0, 0.5], ["Se", "6c", 0, 0, 0.2515], ["O", "6c", 0, 0, 0.3196], ["O", "18f", 0.0024, 0.2859, 0.2262]], "relaxed_in": "r²SCAN", "starting_structure": "a calculated one from the Alexandria database"}, "ground_state": {"method": "r²SCAN", "program": "our DFT code", "energy_above_hull_meV_per_atom": 0, "magnetic_order_without_4f_moments": "none"}, "notes_on_the_results": {"notes": ["Every transition is moved up by 0.97 eV, which makes the least direct gap 5.74 eV, as in HSE06. That is also its band gap, to within 0.02 eV.", "The transition across r²SCAN's least direct gap, at the zone-boundary point k = (0.5, 0, 0.5), is allowed: its Kane energy 2|p|²/m is 1.09 eV, as a mean over polarisations (1.6 across c and 0.06 along c).", "Some polarisation reaches 1 per μm at 5.74 eV, and at 5.91 eV all of them do, a spread of 0.17 eV. By axis, it is first reached at 5.74 eV across c and 5.91 eV along c.", "Up to 13 eV, the mean ε₂, smoothed by 0.1 eV, has 5 peaks, of which the lowest in energy and the most prominent are 1.4 at 6.4 eV, 4.9 at 8.4 eV, 3.8 at 9.9 eV and 3.0 at 11.8 eV.", "The onsets share the error of HSE06's gap. In our tests on crystals other than halides to which it gave 4 to 6 eV, HSE06 missed 14 measured band gaps by 0.4 eV on average, nearly always too narrow, and 28 edges of absorption by as much, either way."]}, "run_times": {"this_property": ["Our DFT code, HSE06 single point with band energies (12 atoms, 32 k-points, bands at 1 k-point): 30 s on 16 vCPUs (Intel Xeon).", "Our DFT code, r²SCAN single point with independent-particle optics (12 atoms, 81 k-points, 99 bands, k·p interpolation between the k-points): 75 s on 4 vCPUs (Intel Xeon).", "Our DFT code, r²SCAN single point with independent-particle optics (12 atoms, 81 k-points, 1 k-point for the optics, 31 empty bands): 17 s on 4 vCPUs (Intel Xeon).", "Together these used 14 vCPU-minutes."]}}